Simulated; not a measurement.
{"formula": "SrSnS2", "space_group": "P2_1/c", "property": "orbital make-up of the electronic states", "method": {"name": "r²SCAN+rVV10, with Löwdin's projections of the states", "program": "our DFT code", "known_error": "In our tests on 61 crystals, our DFT code and VASP agreed within 0.05 eV on a centre and 1 point on a share nine times in ten, but another choice of orbitals often changes a share by 10 to 60% of itself, and typically moves a centre by 0.1 eV, or by 0.3 for an early metal's d and 0.7 for a metal's p."}, "notes": ["Our DFT code projects the states on free atoms' orbitals, made orthogonal by Löwdin's method, and our own script averages over energy, so counts and shares are approximate.", "A shell's centre is the mean energy of the middle 80% of its filled states, over all its element's atoms, and its marks are the means around their 10% and 90% points. Its count includes its share of the bonds, so a formally empty shell has one too.", "Energies are from the valence-band top, and states are counted down to −17 eV. A shell may have gaps between its marks, so its centre is a mean and needn't be a level. Weight in a distant band can pull a mark far out, and the centre too.", "The shares of the highest filled and the lowest empty state are means over any states that are degenerate with them. Those within 0.3 eV can differ, since a flatter band nearby can outweigh that state.", "The rest of the states lies in shells that aren't named, such as most elements' outer s, or in no orbital, as between the atoms. Most metals' empty p shells aren't projected on, so their neighbours' counts and shares take in part of that weight.", "The empty d shell of Sr is projected on for the shares, and not for the counts.", "The d shell of Sr is wide enough to take in part of the neighbours' states, so its weight in the filled states can be too high.", "These states are calculated without spin–orbit coupling, which would split Sn 5p.", "The remaining notes are on the crystal's structure and ground state.", "The gap in r²SCAN+rVV10 is typically 20 to 30% too narrow, by our tests."], "values": {"filled_shells": {"Sn 5s": {"electrons_per_atom": 1.7, "centre_eV": -5.62, "lower_mark_eV": -10.2, "upper_mark_eV": -0.8}, "Sn 5p": {"electrons_per_atom": 1.9, "centre_eV": null, "lower_mark_eV": null, "upper_mark_eV": -0.9}, "S 3p": {"electrons_per_atom": 5.0, "centre_eV": -2.73, "lower_mark_eV": -4.9, "upper_mark_eV": -1.4}}, "shares_within_0.3_eV_of_the_valence_band_top_percent": {"S 3p": 42, "Sn 5s": 27, "Sn 5p": 25, "Sr 4d": 2, "the rest": 3}, "shares_within_0.3_eV_of_the_conduction_band_bottom_percent": {"Sn 5p": 62, "Sr 4d": 11, "S 3p": 8, "Sn 5s": 5, "the rest": 14}, "shares_of_the_highest_filled_state_percent": {"S 3p": 42, "Sn 5s": 29, "Sn 5p": 26, "Sr 4d": 1, "the rest": 2}, "shares_of_the_lowest_empty_state_percent": {"Sn 5p": 65, "Sr 4d": 11, "S 3p": 6, "Sn 5s": 4, "the rest": 14}}, "structure": {"cell": {"a": 5.94, "b": 11.751, "c": 5.986, "beta": 95.4}, "sites": [["Sr", "4e", 0.0451, 0.1226, 0.2617], ["Sn", "4e", 0.4688, 0.6265, 0.7041], ["S", "4e", 0.097, 0.1236, 0.7663], ["S", "4e", 0.4479, 0.6543, 0.1357]], "relaxed_in": "r²SCAN+rVV10", "starting_structure": "a calculated one from the Open Quantum Materials Database"}, "ground_state": {"method": "r²SCAN+rVV10", "program": "our DFT code", "energy_above_hull_meV_per_atom": 0, "magnetic_order": "none"}, "notes_on_the_results": {"notes": ["Part of Sn 5p lies far down, among the s bands, which pull its lower mark down to −12.4 eV, and can pull its centre too, which comes out at −4.04 eV, so neither is given as a value."]}, "run_times": {"this_property": ["Our DFT code, r²SCAN+rVV10 single point with density of states, 2 runs (16 atoms, 75 k-points, 500-point k-mesh for the density of states): 45 to 61 s each on 16 vCPUs (AMD EPYC).", "Of these, the runs added for the analysis of the shells (methods run: r²SCAN+rVV10) used 16 vCPU-minutes.", "Of these, the runs added for the analysis of the band edges (methods run: r²SCAN+rVV10) used 12 vCPU-minutes.", "A calculation may also rest on runs that weren't added for it."]}}